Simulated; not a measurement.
{"formula": "Zr5CuIn3", "space_group": "P-62m", "property": "thermal expansion", "method": {"name": "harmonic phonons by finite displacements in r²SCAN", "program": "Our DFT code for the forces and phonopy 4.13 for the interpolation, with our own scripts for the force constants and sums", "known_error": "In our tests of r²SCAN, 11 of 136 crystals with a measured structure had an imaginary mode, and in 7 crystals whose lowest mode was at 20i to 73i cm⁻¹, VASP's lay within 9 cm⁻¹ of it."}, "notes": ["The electrons are smeared by 0.15 eV, which weakens any anomaly that comes from the Fermi surface.", "The k-points can move a metal's low modes far: in our tests a denser mesh raised one by half in one metal, and made a large imaginary one real in another.", "The spectrum is that of this magnetic state, and weak moments that the real metal lacks could hide an instability."], "caution": "Some of these results are doubtful; see the notes after them.", "values": {"mean_linear_expansion_at_300_K_1e-6_per_K": null}, "structure": {"cell": {"a": 8.688, "c": 5.911}, "sites": [["Zr", "3f", 0.257, 0, 0], ["Zr", "3g", 0.7291, 0, 0.5], ["Zr", "4h", "1/3", "2/3", 0.249], ["Cu", "2e", 0, 0, 0.2776], ["In", "3f", 0.6139, 0, 0], ["In", "3g", 0.38, 0, 0.5]], "relaxed_in": "r²SCAN", "starting_structure": "a calculated one from the Materials Project"}, "ground_state": {"method": "r²SCAN", "program": "our DFT code", "energy_above_hull_meV_per_atom": 36, "magnetic_order": "antiferromagnetic"}, "notes_on_the_results": {"notes": ["No expansion was calculated, since the quasi-harmonic approximation needs every phonon to be real.", "The imaginary modes weren't calculated again with more k-points, although too few can make one where the bands are steep.", "There are imaginary modes at 3 of the 4 wavevectors that were calculated. The lowest calculated mode is 54i cm⁻¹ at M. It has 44% of its kinetic energy on Zr, 38% on Cu and 18% on In, and moves the atoms mostly perpendicular to c. Cu moves furthest. So in r²SCAN the crystal would distort at 0 K, but that functional can invent such a mode in a magnetic metal. In our test it gave a stable ferromagnet (hcp Co) a mode of about 250i cm⁻¹ in two codes, where PBEsol has a real one at 266 cm⁻¹.", "The remaining notes are on the crystal's structure and ground state.", "The crystal's relaxation began in space group P6_3/mcm with 18 atoms in the primitive cell, and didn't keep that symmetry.", "Only some starts reach its moments, and DFT often gives such a metal moments that the real one lacks, so this one's may not be real."]}, "run_times": {"this_property": ["Our DFT code, r²SCAN single point, 19 runs (36 atoms, 144 k-points, spin-polarised): 2.1 to 11 min each on 16 vCPUs (AMD EPYC), summing to 2.7 h.", "Our DFT code, r²SCAN single point, 32 runs (72 atoms, 72 k-points, spin-polarised): 9.6 to 16 min each on 32 vCPUs (AMD EPYC), summing to 7.0 h.", "phonopy, phonon spectrum and thermal properties from given force constants (18 atoms): 3 s on 4 vCPUs (AMD EPYC).", "phonopy, phonon density of states from given force constants (18 atoms): 3 s on 4 vCPUs (AMD EPYC).", "Together these used 268 vCPU-hours."]}}